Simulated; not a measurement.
{"material": "amorphous Zr₅₀Hf₄₂La₈ oxide", "nominal_atomic_percent": {"Hf": 14.19, "La": 2.7, "O": 66.22, "Zr": 16.89}, "how_its_cells_were_made": "The learned potential PET-MAD-S 1.6 cooled 6 melts of about 99 atoms (starting temperature 4000 to 4500 K) at 88 to 300 K/ps, with its pressure corrected to DFT's, to 45% of their starting temperature, and then to 300 K in a few ps. VASP, in r²SCAN+rVV10 without spin, then relaxed each glass's atoms and volume at 0 K. Springs kept the hot anions from pairing. So fast a quench leaves more disorder than a real glass has, and the composition may really crystallise or unmix.", "cell": "Number 1 of 6. One cell's values scatter about the glass's.", "atoms_in_the_cell": {"Hf": 14, "La": 2, "O": 65, "Zr": 17}, "structure": {"method": "A learned potential's quench, last relaxed in r²SCAN+rVV10 by our DFT code.", "cubic_cell_side_angstrom": 10.833, "positions_angstrom": {"Hf": [[10.25, 5.02, 1.99], [4.0, 4.37, 6.59], [0.23, 3.9, 8.0], [7.47, 7.06, 3.32], [0.15, 0.18, 7.08], [5.76, 6.12, 8.75], [7.96, 9.5, 8.35], [0.07, 8.95, 2.45], [2.33, 5.94, 9.15], [8.52, 1.53, 9.77], [8.24, 2.0, 5.02], [8.63, 7.91, 0.17], [2.39, 7.23, 1.64], [5.36, 8.2, 0.24]], "La": [[5.44, 0.73, 6.74], [6.42, 10.54, 2.62]], "O": [[3.81, 6.45, 6.02], [7.46, 5.13, 9.2], [7.13, 8.19, 1.62], [9.26, 8.5, 3.4], [0.29, 5.72, 9.16], [5.13, 10.15, 0.57], [6.88, 0.35, 9.08], [10.2, 1.34, 0.06], [8.86, 5.63, 3.28], [5.78, 6.64, 4.33], [9.31, 0.51, 5.92], [2.5, 4.05, 5.06], [0.23, 0.16, 2.26], [4.2, 0.31, 4.55], [0.86, 1.13, 5.3], [4.05, 5.08, 8.61], [4.93, 3.97, 4.58], [5.95, 6.23, 10.73], [9.87, 9.07, 6.82], [6.87, 2.79, 10.26], [8.92, 6.0, 0.62], [1.49, 10.5, 8.96], [2.78, 6.24, 3.35], [0.23, 6.86, 5.81], [6.61, 7.57, 7.69], [6.52, 5.33, 2.2], [9.43, 5.42, 7.32], [2.04, 1.4, 0.15], [7.79, 0.83, 0.87], [4.46, 9.21, 6.68], [5.97, 4.82, 7.08], [8.91, 3.51, 1.27], [10.72, 3.66, 6.01], [6.74, 8.94, 4.27], [1.67, 7.71, 8.27], [4.08, 0.18, 8.81], [9.95, 9.28, 0.61], [1.69, 8.96, 3.65], [0.37, 5.05, 3.91], [7.39, 2.1, 6.96], [7.13, 9.77, 6.53], [4.38, 7.47, 1.81], [2.48, 5.69, 0.36], [9.46, 0.04, 8.67], [9.74, 2.64, 3.67], [5.25, 1.61, 1.83], [4.12, 7.78, 9.42], [6.37, 1.61, 4.43], [4.09, 2.54, 10.24], [0.34, 6.92, 1.89], [8.21, 7.19, 5.34], [0.86, 3.54, 1.87], [8.12, 4.03, 5.43], [2.45, 1.76, 3.41], [3.88, 3.83, 2.11], [7.07, 8.71, 10.0], [8.5, 0.32, 3.55], [0.85, 1.92, 7.91], [1.92, 10.04, 6.47], [3.78, 2.45, 7.24], [9.29, 3.1, 8.73], [1.83, 3.7, 9.52], [9.24, 7.99, 9.08], [1.93, 5.06, 7.24], [1.76, 9.02, 0.89]], "Zr": [[4.46, 2.25, 3.53], [2.25, 10.74, 4.48], [2.68, 1.73, 8.9], [2.49, 3.4, 0.67], [0.78, 10.69, 0.05], [1.96, 6.03, 5.2], [9.58, 5.43, 5.2], [8.67, 9.47, 5.14], [3.06, 9.26, 8.11], [5.84, 7.94, 5.91], [7.34, 4.61, 0.39], [7.79, 4.02, 7.48], [10.52, 7.17, 7.78], [4.72, 5.42, 3.12], [5.51, 1.18, 10.61], [0.93, 2.97, 4.26], [9.43, 1.48, 1.98]]}}, "density": {"method": "The volume that VASP's r²SCAN+rVV10 gave after the learned potential's quench.", "known_error": "It was 4% from the measured density (root mean square) in 45 oxide glasses and dense films.", "g_per_cm3": 7.01}, "thermal_conductivity": {"method": "Calculated by the harmonic theory of Allen and Feldman, in r²SCAN+rVV10 without spin, by our plane-wave PAW DFT code. That relaxed the cell's atoms again at its volume, to 0.003 eV/Å, and found its force constants by perturbation theory, at 500 eV and Γ. They were interpolated to 4×4×4 wavevectors, with the long-ranged forces of the Born charges. A mode's diffusivity sums its couplings to the others by the heat flux, and we gave that sum's delta function a Gaussian's standard deviation of 1.1 meV, which is four spacings of the lower half of the modes. The modes have Bose–Einstein statistics, and the structure is frozen at every temperature. Anharmonicity, the long free paths of sound waves, any electrons' heat and a film's interfaces are left out.", "known_error": "It usually reads low, and it failed its check on films. For about 55 bulk oxide glasses at room temperature, it gave a median 0.8 of the measured value, and 0.65 to 1.1 for eight in ten. About a quarter of those were measured as diffusivities, which we multiplied by our own heat capacities. For 19 oxide and nitride films the median was 0.8 too, but that range was 0.5 to 1.6, and it predicted the changes between one laboratory's films no better than assuming none. In–Zn and In–Ga–Zn oxides read 0.45 to 0.75, and no oxide of Hf or Zr could be checked. Other temperatures are nearly unchecked, and the cold values can be much lower still, as Si₃N₄'s was at 100 K.", "at_300_k_w_per_m_k": 0.866, "along_x_y_and_z_at_300_k_w_per_m_k": [0.884, 0.84, 0.875], "by_temperature_w_per_m_k": {"100 K": 0.414, "150 K": 0.586, "200 K": 0.713, "250 K": 0.803, "300 K": 0.866, "400 K": 0.945, "500 K": 0.988, "600 K": 1.01}}, "dielectric_response": {"method": "Perturbation theory in r²SCAN+rVV10 by our DFT code, on a shifted 2×2×2 mesh, with the ions' part from the harmonic modes at Γ. One soft mode can dominate that part in a cell.", "known_error": "These weren't themselves checked against measurements. In 356 oxide cells both constants were a median 2% above those of a method in VASP, whose static constant erred by about 25% against measured oxides. That one was 1.6 to 1.8 times too high for five of nine films with much La or Zr, and only 0.4 to 0.6 of the four highest measured constants, those of Nb₂O₅, SrTa₂O₆, LaLuO₃ and a bismuth borate.", "electronic_dielectric_constant": 4.45, "static_dielectric_constant": 19.1, "mean_born_charges_e": {"Hf": 4.95, "La": 4.21, "O": -2.54, "Zr": 5.15}}, "notes_on_the_results": {"remarks": ["2 of the 6 melts showed Bragg peaks at first, and ended amorphous only when cooled again, faster."]}, "run_times": ["r²SCAN+rVV10 relaxation, perturbation theory with a field and Allen–Feldman sums in our DFT code (98 atoms): 772 s on 16 vCPUs (AMD EPYC)."]}